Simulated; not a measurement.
{"fragment": "Si2H6", "formula": "Si2H6", "face": "NiSi(111)", "about": "Part of a network of reactions for the thermal atomic layer deposition of NiSi on itself. The slab was cut from the crystal at rev-vdW-DF2's lattice (a = 5.156, b = 3.364, c = 5.600 Å), and is 8.2 Å thick, with its lowest 57% of atoms held and Ni and Si outermost. In rev-vdW-DF2 it had the lowest surface energy, by only 1 to 3%, of 39 endings of 9 low-index faces that aren't polar, each in its smallest cell, at chemical potentials midway between those of the film's equilibria with its two neighbouring solids. In rev-vdW-DF2's tests of this slab with Cl, CO and an adatom, a finer k-mesh than the energies' moved an energy of adsorption by up to 0.01 eV (0.8%), a wider cell (where the site was the same) by 0.009 eV (0.7%), and more held layers by 0.03 eV (2.3%), where the percentages are of those energies' mean size.", "method": "Plane-wave PAW DFT. rev-vdW-DF2 made the structures and vibrations, from starts that learned potentials proposed, and r²SCAN+rVV10, optB88-vdW and RPBE are single points on those structures. optB88-vdW is close kin to rev-vdW-DF2, so their agreement shows little, and RPBE has no dispersion, so it binds large fragments too weakly. A star marks what is adsorbed. Each fragment is alone in its cell on a clean face, where a film that grows is crowded and rough. Energies are electronic, with no zero-point energy unless they say so. The slab is Ni42Si48, with its lowest 51 atoms held, in a cell of 1.16 nm² by 25 Å, with a dipole correction. Its k-mesh is 2×2 shifted for structures and 3×3 shifted for energies, which are extrapolated from a Gaussian smearing of 0.2 eV. Each energy had a search for lower electronic states. rev-vdW-DF2's also tested for a magnet, and the other methods have spin only where it found one. Free molecules and solids were relaxed in rev-vdW-DF2 too, in cells and meshes of their own, and each method has one cutoff for them and the slab. Atoms count as bonded within 1.22 times the sum of their covalent radii plus 0.1 Å, and hollows of different stacking aren't told apart. Wavenumbers are with the slab held still, so by the reduced mass the stretch of a bond to one of its atoms is too low, by up to about half where that atom is much the lighter.", "search": "The learned potential PET-MAD relaxed 40 starts, which were made by bringing the free molecule down onto the face, and as that could put its centre on the slab, 24 more that were docked. It then tried 16 changes to the lowest. Another learned potential relaxed 96 more starts. DFT relaxed 5 of the proposed structures.", "known_errors": ["Against 9 binding energies of H, O and small molecules on Ru, Rh and Ir, derived from measurements, the mean absolute error was 0.33 eV (29% of the mean size) in rev-vdW-DF2, 0.49 (43%) in r²SCAN+rVV10, 0.33 (29%) in optB88-vdW and 0.29 (25%) in RPBE. In rev-vdW-DF2, all of them were too strong. RPBE's error is mostly that of NH₃ and two alkanes, which it binds too weakly or not at all. In rev-vdW-DF2, 7 differences between them of over 0.2 eV (0.61 on average) were 25% off, and 100% had the right sign. So rev-vdW-DF2 missed our pass mark (0.2 eV and 25%, with differences under 50% off and 85% right in sign). Trends between faces are barely tested. No measured case had a halogen, a precursor or a large ligand, or was on Mo or a compound.", "A random 75 early fragments were searched again, about three times as hard and from another seed. In rev-vdW-DF2 that found a state over 0.1 eV lower (3% of a mean formation energy) in 6 of them, by at most 0.8 eV. The larger ones among them had had about 50 to 65 starts on PET-MAD, where later ones have 112."], "first_starts_that_became_something_else_on_PET-MAD": {"SiH3SiH2* + H*": 2}, "adsorption_energy_eV": {"reaction": "Si2H6(g) → Si2H6*", "rev-vdW-DF2": -0.45, "r²SCAN+rVV10": -0.6, "optB88-vdW": -0.31, "RPBE": 0.38, "range": "0.98 eV, 225% of their mean size (0.29 eV without RPBE)", "signs": "differ, but only by RPBE's"}, "formation_energy_eV": {"reaction": "2 SiH4(g) → Si2H6* + H2(g)", "rev-vdW-DF2": -0.34, "r²SCAN+rVV10": -0.48, "optB88-vdW": -0.18, "RPBE": 0.5, "range": "0.98 eV, 261% of their mean size (0.30 eV without RPBE)", "signs": "differ, but only by RPBE's"}, "desorption": {"about": "Whole, by detailed balance with an ideal gas, assuming that every collision sticks with no barrier, on 15 sites a nm². It may react sooner. The adsorbate's atoms vibrate harmonically on a rigid slab, with imaginary modes and those under 50 cm⁻¹ raised to that, which understates the entropy of what is loosely bound.", "°C": [200, 300, 400], "rev-vdW-DF2_zero_point_change_on_adsorbing_eV": -0.0, "free_energy_of_adsorption_at_10_Pa_eV": {"rev-vdW-DF2": [0.76, 1.02, 1.27], "r²SCAN+rVV10": [0.62, 0.87, 1.12]}, "log10_rate_constant_per_s": {"rev-vdW-DF2": [12.2, 12.9, 13.4], "r²SCAN+rVV10": [10.6, 11.6, 12.3], "range": [1.6, 1.3, 1.1]}, "unbound_at_this_structure_or_too_weakly_bound_for_a_rate_in": ["optB88-vdW", "RPBE"]}, "in_rev-vdW-DF2": {"bonded": "Si to 2 Ni and 1 Si; H to 1 Ni (×2)", "bonds_to_the_slab_Å": {"Si1–Ni(s)": [2.34, 2.43], "Si1–Si(s)": [2.82], "H3–Ni(s)": [1.6], "H4–Ni(s)": [1.59]}, "own_bonds_Å": {"Si1–H2": 1.5, "Si1–H3": 1.68, "Si1–H4": 1.7, "Si1–Si5": 2.36, "Si5–H6": 1.5, "Si5–H7": 1.5, "Si5–H8": 1.5}, "bader_charge_e": -0.02, "bader_charges_e": {"Si1": 1.44, "H2": -0.62, "H3": -0.46, "H4": -0.44, "Si5": 2.0, "H6": -0.65, "H7": -0.64, "H8": -0.65}, "work_function_eV": {"clean": 4.92, "with_it": 4.66}, "d_band_centre_of_the_bonded_atoms_when_clean_eV": -1.96, "largest_move_of_a_slab_atom_Å": 0.22, "wavenumbers_cm-1": "59 65 127 167 180 228 361 414 452 484 505 668 689 834 891 912 1043 1170 1454 1515 2085 2128 2139 2146", "poses_and_their_eV_above_it_on_the_structures_mesh": [["Si to 2 Ni and 1 Si; H to 1 Ni (×2)", 0.0], ["no bond to the slab", 0.03]], "structure_Å": "Si1 0.00 0.00 1.79; H2 1.17 -0.35 2.66; H3 -0.29 -1.57 1.26; H4 0.49 1.60 1.47; Si5 -1.97 0.38 3.04; H6 -2.31 1.83 3.01; H7 -1.72 -0.04 4.45; H8 -3.11 -0.42 2.50; Ni(s) -0.17 -1.24 -0.30; Si(s) -1.80 0.64 -0.29; Ni(s) 0.51 1.30 -0.09"}, "doubts": ["Some of these results are doubtful; see the notes after them."], "notes_on_the_results": {"doubts": ["In DFT 3 of its 5 starts didn't stay whole, and the lowest of those became SiH3SiH2* + H*, so this minimum may be a high and short-lived one, whose energy is no guide to how strongly the face binds it."]}, "run_times": ["a search for a fragment's poses with the learned potential PET-MAD (98 atoms): 560 s on 16 vCPUs (AMD EPYC).", "relaxations with a learned potential, and not DFT (98 atoms): 6 s on one shared H100.", "rev-vdW-DF2 relaxation of a slab, 6 runs (90 to 98 atoms): 40 to 460 s each on 16 vCPUs (AMD EPYC).", "rev-vdW-DF2 single point on a slab, with a search for lower electronic states, 4 runs (90 to 98 atoms): 27 to 316 s each on 16 vCPUs (AMD EPYC).", "r²SCAN+rVV10 single point on a slab, with a search for lower electronic states, 2 runs (90 to 98 atoms): 126 to 235 s each on 16 vCPUs (AMD EPYC).", "optB88-vdW single point on a slab, with a search for lower electronic states, 2 runs (90 to 98 atoms): 44 to 71 s each on 16 vCPUs (AMD EPYC).", "RPBE single point on a slab, with a search for lower electronic states, 2 runs (90 to 98 atoms): 29 to 47 s each on 16 vCPUs (AMD EPYC).", "rev-vdW-DF2 force constants of an adsorbate by finite differences in the DFT code, 2 runs (98 atoms): 357 to 404 s each on 16 vCPUs (AMD EPYC)."]}